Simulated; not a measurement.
{"formula": "Ti2PtAgAl2", "space_group": "P-6m2", "property": "magnetic moments under pressure", "method": {"name": "r²SCAN, from cells of slightly less and more volume with the shape and atoms relaxed, at 0 K", "program": "dft", "known_error": "In our tests of r²SCAN on three strongly magnetic metals, the net moment's fall with pressure was within 12% of the measured one in two of them, but three times too small in YFe₂, and in 29 crystals whose d ln m/d ln V was 1 or more, another meta-GGA found no magnetic order in half, and typically differed by a factor of two in the rest."}, "notes": ["The values leave out spin–orbit coupling.", "The remaining notes are on the crystal's structure and ground state.", "r²SCAN can give a metal moments that are too large, or that the real one lacks, and can choose the wrong order."], "caution": "The crystal's structure or ground state is in some doubt; see the notes after the results.", "values": {"log_moment_slope_with_log_volume": 0.68, "hydrostatic_bulk_modulus_GPa": 141}, "structure": {"cell": {"a": 4.411, "c": 5.68}, "sites": [["Ti", "2g", 0, 0, 0.2403], ["Pt", "1c", "1/3", "2/3", 0], ["Ag", "1f", "2/3", "1/3", 0.5], ["Al", "1d", "1/3", "2/3", 0.5], ["Al", "1e", "2/3", "1/3", 0]], "relaxed_in": "r²SCAN", "starting_structure": "a calculated one from the Open Quantum Materials Database"}, "ground_state": {"method": "r²SCAN", "program": "dft", "energy_above_hull_meV_per_atom": 67, "magnetic_order": "ferromagnetic", "kind_of_order_is_decided_in_this_method": false}, "notes_on_the_results": {"notes": ["With 2% less and more volume (steps of 0.02 in ln V), and the shape and atoms relaxed, in the same magnetic order, the pressure changes by +2.96 and −2.70 GPa, which is a bulk modulus of 141 GPa. Each 1% of volume changes a by 0.27% and c by 0.47%.", "The integral of the spin density's size, which is 0.32 μB per atom, changes by −1.34% when squeezed and by +1.37% when stretched, so d ln m/d ln V is 0.68. The net moment changes by −0.016 and +0.016 μB per formula unit.", "The remaining notes are on the crystal's structure and ground state.", "The magnetic order is undecided, since the lowest states are too close to rank with confidence."]}, "run_times": {"this_property": ["r²SCAN relaxation in a fixed cell, 5 runs (6 atoms, 1,089 k-points, spin-polarised): from 9 s to 24 s (both of those: 3 steps) on 16 vCPUs, summing to 81 s."]}}